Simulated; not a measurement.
{"formula": "SrPtAs", "space_group": "P6_3/mmc", "property": "Bader charges", "method": {"name": "r²SCAN, with Bader's analysis of the density", "program": "our DFT code", "known_error": "In our tests on over 100 crystals, our DFT code's and VASP's mean charges of an element differed by 0.01 e in the median, and by about 0.3 e at most, in perchlorates, where our DFT code's match a calculation with all the electrons."}, "notes": ["A Bader charge is not an oxidation state: in a salt it's usually smaller, and in an alloy it also counts how the atoms share the space.", "Our own script averages the atoms' charges, and gives any maximum of the density on a bond between two like atoms of a non-metal or metalloid to those atoms.", "Electrons between the atoms, as in an electride, count as an atom's unless the density has a maximum there.", "The values leave out spin–orbit coupling.", "The remaining notes are on the crystal's structure and ground state.", "A real form can lie above another if it is made at high pressure or temperature. DFT can also misrank two forms, as r²SCAN puts rutile above anatase, and hcp Co above bcc."], "values": {"mean_charges_e": {"Sr": 1.46, "Pt": -0.95, "As": -0.51}, "mean_basin_volumes_Å3": {"Sr": 18.6, "Pt": 27.9, "As": 24.5}}, "structure": {"cell": {"a": 4.264, "c": 9.022}, "sites": [["Sr", "2a", 0, 0, 0], ["Pt", "2c", "1/3", "2/3", 0.25], ["As", "2d", "1/3", "2/3", 0.75]], "relaxed_in": "r²SCAN", "starting_structure": "a calculated one from the Materials Project"}, "ground_state": {"method": "r²SCAN", "program": "our DFT code", "energy_above_hull_meV_per_atom": 15, "magnetic_order": "none"}, "notes_on_the_results": {"notes": ["The remaining notes are on the crystal's structure and ground state.", "The crystal lies 15 meV per atom above another structure of this formula, one from Alexandria in space group I4_1md."]}, "run_times": {"this_property": ["Our DFT code, r²SCAN single point with Bader charges (6 atoms, 864 k-points): 7 s on 4 vCPUs (AMD EPYC)."]}}